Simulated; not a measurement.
{"formula": "KYb(BH4)4", "space_group": "C2/c", "property": "a calculation that gave no result", "of": {"calculation": "the phonons' Boltzmann equation", "settings": {"functional": "r2SCAN", "temperature": 300, "grain": 100}}, "method": {"name": "the phonons' Boltzmann equation, for the crystal as relaxed in r²SCAN", "program": "dft"}, "notes": ["The remaining notes are on the crystal's structure and ground state.", "r²SCAN binds trivalent Yb too weakly, by about 0.6 eV for each Yb atom beyond its usual error, and divalent YbCl₂ by 0.4, in our tests against measurement. It also puts Yb's filled 4f levels too high, which narrows the gap of a compound of divalent Yb or closes it.", "Beside the open 4f shell of trivalent Ce, Eu or Yb, the gap in r²SCAN usually opens at the 4f levels, and was 4 to 8 times too narrow in our tests on five oxides.", "With spin–orbit coupling a gap in r²SCAN is usually too narrow, so it needn't be nearer the real one than the gap without.", "r²SCAN can choose the wrong magnetic order, or give one to a crystal that really has none."], "caution": "Some of these results are doubtful; see the notes after them.", "structure": {"cell": {"a": 8.298, "b": 12.412, "c": 9.612, "beta": 90.37}, "sites": [["K", "4a", 0, 0, 0], ["Yb", "4e", 0, 0.3659, 0.25], ["B", "8f", 0.0009, 0.2575, 0.0416], ["B", "8f", 0.237, 0.4817, 0.2508], ["H", "8f", 0.0053, 0.2087, 0.9344], ["H", "8f", 0.0201, 0.3545, 0.4807], ["H", "8f", 0.1084, 0.2283, 0.3805], ["H", "8f", 0.1285, 0.2509, 0.1086], ["H", "8f", 0.1407, 0.4905, 0.8403], ["H", "8f", 0.1468, 0.0391, 0.249], ["H", "8f", 0.1662, 0.4844, 0.1378], ["H", "8f", 0.2278, 0.1137, 0.7278]], "relaxed_in": "r²SCAN", "starting_structure": "a measured one from the Crystallography Open Database"}, "ground_state": {"method": "r²SCAN", "program": "dft", "energy_above_hull_meV_per_atom": 31, "magnetic_order": "antiferromagnetic", "kind_of_order_is_decided_in_this_method": false}, "notes_on_the_results": {"notes": ["The conductivity isn't settled, since the fitted force constants miss the cubic forces by 29.3%, where the limit is 25%. That is a failure of the fit, which in a magnet or a metal can come of the electrons changing their state as the atoms move.", "The remaining notes are on the crystal's structure and ground state.", "The crystal's relaxation began in space group Cmcm with 44 atoms in the primitive cell, and didn't keep that symmetry.", "The magnetic order is undecided, since the lowest states are too close to rank with confidence.", "The gap depends on the order: in r²SCAN and on the same k-points, another state, with a net moment of 1.0 μB per formula unit, has a gap that is 0.06 eV narrower."]}, "run_times": {"this_calculation": ["Drawing of randomly displaced supercells: 15 s on 4 vCPUs (Intel Xeon).", "r²SCAN single point, 40 runs (spin-polarised): from 69 s (264 atoms, 4 k-points) to 8.4 min (440 atoms, 2×2×2 k-mesh) on 16 vCPUs (AMD EPYC), summing to 98 min.", "PBEsol+U single point, 4 runs (spin-polarised): from 63 s (88 atoms, 12 k-points) to 3.9 min (88 atoms, 45 k-points) on 16 vCPUs (AMD EPYC), summing to 7.3 min.", "PBEsol+U search for the lowest filling of the orbitals (88 atoms, 4 k-points, spin-polarised, light settings): 82 s on 16 vCPUs (AMD EPYC).", "PBEsol+U relaxation (88 atoms, 12 k-points, spin-polarised, 8 steps): 6.0 min on 16 vCPUs (AMD EPYC).", "PBEsol+U single point with band energies, 3 runs (44 atoms, 80 k-points, spin-polarised): from 67 s (bands at 30 k-points) to 1.8 min (bands at 108 k-points) on 16 vCPUs (AMD EPYC), summing to 4.2 min.", "PBEsol+U DFPT permittivity and Born charges with their ground state (44 atoms, 48 k-points, 4×4×4 k-mesh for the field's response in a reduced basis, spin-polarised): 5.0 min on 16 vCPUs (AMD EPYC).", "phono3py, harmonic phonons, after a fit of force constants to given forces (44 atoms, 90 q-points): 14 min on 16 vCPUs (AMD EPYC).", "Together these used 36 vCPU-hours."]}}